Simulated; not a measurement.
{"material": "amorphous Ge₂₆Se₅₂S₂₂", "nominal_atomic_percent": {"Ge": 26.0, "S": 22.0, "Se": 52.0}, "how_its_cells_were_made": "A learned potential (a NEP) cooled 6 melts of about 100 atoms (starting temperature 1200 K) at 0.7 K/ps, under 0.3 GPa, and another, PET-MAD, annealed them. VASP, in r²SCAN+rVV10 without spin, then relaxed each glass's atoms and volume at 0 K. The melts were cooled under a load, which was chosen to bring six trial glasses near their measured densities. So fast a quench leaves more disorder than a real glass has, and the composition may really crystallise or unmix.", "cell": "Number 1 of 6. One cell's values scatter about the glass's.", "atoms_in_the_cell": {"Ge": 26, "S": 22, "Se": 52}, "structure": {"method": "A learned potential's quench, last relaxed in r²SCAN+rVV10 by our DFT code.", "cubic_cell_side_angstrom": 14.568, "positions_angstrom": {"Ge": [[9.11, 4.61, 10.6], [3.72, 9.71, 4.37], [7.01, 5.8, 8.13], [10.49, 7.23, 4.03], [11.95, 10.57, 5.51], [5.67, 9.29, 8.88], [5.64, 2.32, 7.27], [11.77, 10.66, 12.66], [7.08, 11.93, 1.51], [7.79, 2.7, 13.23], [0.24, 8.79, 13.3], [9.49, 10.76, 0.38], [0.25, 12.44, 12.36], [0.98, 9.89, 6.37], [7.93, 1.27, 9.95], [13.08, 4.32, 5.18], [2.37, 14.47, 11.66], [1.31, 5.95, 11.62], [13.04, 1.7, 3.91], [2.5, 6.49, 0.37], [6.56, 12.51, 9.16], [4.2, 9.48, 1.44], [8.58, 14.32, 3.59], [13.91, 4.61, 9.72], [3.8, 11.68, 7.18], [5.5, 3.32, 0.61]], "S": [[9.4, 7.78, 9.08], [8.97, 6.64, 7.44], [5.25, 8.6, 3.19], [7.04, 5.43, 10.33], [11.67, 11.17, 0.28], [3.7, 1.99, 0.85], [4.74, 13.49, 8.14], [13.4, 2.42, 9.8], [1.74, 12.03, 6.38], [12.05, 11.22, 7.65], [12.65, 2.29, 6.06], [2.52, 8.4, 5.69], [8.37, 6.66, 3.38], [4.0, 8.02, 14.35], [3.6, 10.13, 8.76], [8.39, 13.85, 9.03], [5.06, 11.1, 5.45], [3.07, 0.26, 4.05], [1.55, 0.23, 2.73], [14.15, 3.58, 3.34], [8.13, 0.78, 12.12], [8.54, 10.46, 2.37]], "Se": [[12.59, 9.16, 8.31], [0.74, 14.53, 13.38], [2.39, 10.53, 2.57], [11.69, 7.88, 2.11], [3.0, 5.3, 2.36], [5.78, 11.71, 11.29], [10.79, 6.07, 0.91], [8.56, 6.69, 1.16], [12.66, 8.5, 12.38], [14.19, 14.19, 3.69], [1.84, 12.42, 10.62], [10.66, 6.42, 10.34], [6.57, 0.55, 5.99], [9.54, 2.82, 9.08], [5.37, 11.06, 0.14], [7.6, 2.28, 0.97], [10.16, 0.05, 1.81], [12.69, 12.39, 11.37], [0.54, 1.51, 8.78], [4.48, 0.03, 0.18], [8.4, 12.78, 14.31], [8.1, 1.83, 4.61], [1.79, 8.26, 11.6], [0.35, 9.27, 8.57], [13.61, 5.35, 11.97], [3.28, 2.45, 6.86], [12.7, 5.9, 8.1], [9.62, 4.14, 12.84], [2.58, 4.82, 13.25], [9.53, 13.0, 5.35], [5.32, 5.18, 2.09], [5.75, 3.82, 12.86], [1.64, 5.13, 9.42], [3.46, 2.42, 4.53], [7.35, 10.68, 7.89], [11.48, 12.44, 4.14], [10.14, 9.02, 5.55], [10.84, 5.0, 4.82], [11.06, 2.07, 2.58], [4.62, 0.17, 12.41], [9.65, 10.38, 11.66], [0.3, 7.33, 0.61], [6.37, 13.53, 3.04], [6.67, 4.26, 6.37], [13.96, 9.69, 4.62], [0.67, 10.95, 14.16], [5.71, 1.98, 9.62], [2.31, 1.83, 10.28], [5.2, 7.26, 7.78], [14.41, 5.78, 6.44], [8.94, 9.0, 13.46], [6.27, 9.4, 11.16]]}}, "density": {"method": "The volume that VASP's r²SCAN+rVV10 gave after the learned potential's quench.", "known_error": "It was about 4% under the measured density in 32 chalcogenide glasses and films.", "g_per_cm3": 3.6}, "thermal_conductivity": {"method": "Calculated by the harmonic theory of Allen and Feldman, in r²SCAN+rVV10 without spin, by our plane-wave PAW DFT code. That relaxed the cell's atoms again at its volume, to 0.003 eV/Å, and found its force constants by perturbation theory, at 300 eV and Γ. They were interpolated to 4×4×4 wavevectors, with the long-ranged forces of the Born charges. A mode's diffusivity sums its couplings to the others by the heat flux, and we gave that sum's delta function a Gaussian's standard deviation of 0.48 meV, which is four spacings of the lower half of the modes. The modes have Bose–Einstein statistics, and the structure is frozen at every temperature. Anharmonicity, the long free paths of sound waves, any electrons' heat and a film's interfaces are left out.", "known_error": "It usually reads low, and it failed its check on changes. For about 35 chalcogenide glasses and films at room temperature, it gave a median of about 0.75 of the measured value, and 0.6 to 1.15 for eight in ten. Most bulk selenides read about 0.7, as did Ge₂Sb₂Te₅, the best-measured film, while one laboratory's films and two Te-rich glasses mostly read high. It followed the changes among bulk Ge–Ga–Se glasses, but among like tellurides it did worse than assuming none. Other temperatures are unchecked, and many such glasses soften or crystallise below 600 K.", "at_300_k_w_per_m_k": 0.126, "along_x_y_and_z_at_300_k_w_per_m_k": [0.13, 0.147, 0.103], "by_temperature_w_per_m_k": {"100 K": 0.112, "150 K": 0.12, "200 K": 0.123, "250 K": 0.125, "300 K": 0.126, "400 K": 0.128, "500 K": 0.128, "600 K": 0.128}}, "dielectric_response": {"method": "Perturbation theory in r²SCAN+rVV10 by our DFT code, on one shifted k-point, with the ions' part from the harmonic modes at Γ. One soft mode can dominate that part in a cell.", "known_error": "These weren't checked against measurements, and defect levels in a quenched cell's gap can inflate them. In 99 chalcogenide cells the electronic constant was a median 6% above that of a method in VASP, and the static one 9%.", "electronic_dielectric_constant": 5.29, "static_dielectric_constant": 6.86, "mean_born_charges_e": {"Ge": 2.4, "S": -1.13, "Se": -0.72}}, "run_times": ["r²SCAN+rVV10 relaxation, perturbation theory with a field and Allen–Feldman sums in our DFT code (100 atoms): 883 s on 16 vCPUs (AMD EPYC)."]}